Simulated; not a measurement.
{"material": "amorphous SiO₂/largely crystalline HfO₂ with an oxide layer of 50% Ba and 50% Bi", "family": "dipole layers between amorphous silica and largely crystalline hafnia", "design": {"dopant": "Ba", "codopant": "Bi", "share": 50}, "added_cations_1e14_per_cm2": {"Ba": 3.63, "Bi": 3.63}, "method": "Learned potentials made this structure. NEP89 quenched the two films, and PET-MAD relaxed them, and then, with every mass set to 25 u, melted the middle of the stack at 5000 K, held it at 3200 K for 4.5 ps, cooled it to 1400 K in 9 ps and then to 100 K, and relaxed it. r²SCAN at 500 eV (PAW, Γ point, dipole correction) then relaxed it for up to 12 steps, towards 0.12 eV/Å. Atoms tagged 0 stayed where the potentials put them, and those tagged 2 moved as one body. The undoped stacks' and crystalline oxides' values were calculated beforehand in the DFT code, with the same PAW files. A threshold shift is the vacuum step of a blank, which is the same stack with a layer of HfO₂, less this stack's.", "check_against_measurements": "This method missed its check: for six elements, differences between mean shifts were 0.32 V off, where 0.25 was allowed and predicting no change gives 0.44. That supports a large change's direction, and not its size. The other quantities are unchecked. No measured shift was compared for Ba. No measured shift was compared for Bi.", "limits": "There is no silicon channel, gate metal or fixed charge, and the layer was put at the interface by hand. The potentials have no explicit long-range electrostatics. PET-MAD's energies favour large dipoles more than r²SCAN's do, so it probably exaggerates differences between layers. The slab's free faces can set its gap. The melt's height is fixed by an assumed volume for each oxide, which the added thickness mostly repeats.", "note": "This is one small glass. Its step scatters from glass to glass by 0.6 to 1.2 V, depending on the layer, so only the mean of many is a prediction. A state's shares are as the DFT code divides it among the atoms, and another division would give other shares.", "zero_of_the_shifts": "The blank only adds HfO₂ to HfO₂, which should shift nothing, yet its vacuum step lies 0.26 ± 0.05 V from that of the stack with no layer, for an unknown cause. So the zero of these shifts is unsure by about that much, and those from the blank were mostly more negative than the measured ones.", "threshold_shift_of_all_cells_V": {"mean": -1.156, "standard_error": 0.077, "cells": 127, "mean_from_the_stack_with_no_layer": -0.893}, "r2SCAN": {"vacuum_step_hafnia_less_silica_eV": 0.262, "slab_gap_eV": 2.998, "highest_filled_state_shares": {"Si": 0.0, "O": 0.87, "Hf": 0.04, "Bi": 0.09, "Ba": 0.0}, "lowest_empty_state_shares": {"Si": 0.03, "O": 0.45, "Hf": 0.01, "Bi": 0.5, "Ba": 0.02}, "threshold_shift_V": -2.663, "largest_force_left_eV_per_angstrom": 0.121, "dopants": {"Ba": {"effective_coordination_number": 5.28, "oxygen_bond_angstrom": 2.723, "share_of_its_oxygens_on_Si": 0.7, "share_of_its_oxygens_on_Hf": 0.4}, "Bi": {"effective_coordination_number": 3.55, "oxygen_bond_angstrom": 2.218, "share_of_its_oxygens_on_Si": 0.6, "share_of_its_oxygens_on_Hf": 0.47}}, "Si_O_Si_bridges": 41, "oxygens_on_one_Si": 14, "O_O_bonds": 0}, "structure_from_the_learned_potentials": {"cell_angstrom": [10.5, 10.5, 30.0], "elements": "Si O O O O O Si Si Si O O Si O O O O Si O Si O O Si Si O O O Si O O Si O O Si Si O Si O Si O O Si Si Si O O O O O Si O O O O O O O O O Si O O O Si O Si O Si O O O Si O Hf Hf Hf O O O O O O O O O O O O Hf Hf Hf O O Hf Hf Hf O Hf Hf O Hf Hf O O O O O Hf O O O Hf Hf O Hf O O O Hf O Hf O O O O O O O O Hf O O O O O O Hf Hf Hf O Hf O O O O O O Bi O Ba O O Ba Bi Bi Ba O O O Bi Ba O O", "tags": "111000101110100101011000000101000111100011001001010100101011011010010101222211222112211111121122212121211122111121112212211112222212212122211122111111111111111111", "positions_angstrom": [[4.204, 1.768, 17.398], [8.881, 5.34, 10.046], [4.574, 9.735, 9.968], [1.648, 9.165, 5.764], [3.771, 7.743, 5.386], [7.476, 1.032, 6.026], [0.869, 9.01, 14.048], [8.667, 5.42, 8.44], [6.352, 1.634, 15.476], [10.054, 8.758, 14.909], [3.678, 4.899, 11.283], [5.131, 8.196, 6.173], [5.015, 5.259, 13.48], [7.151, 5.95, 8.32], [3.136, 3.356, 7.329], [8.09, 7.287, 11.636], [9.757, 3.975, 6.417], [7.212, 1.149, 16.738], [4.71, 3.02, 7.301], [3.474, 2.291, 10.82], [1.959, 4.248, 9.545], [0.182, 9.459, 6.38], [2.316, 7.725, 6.082], [6.136, 0.165, 8.049], [9.752, 8.157, 6.042], [8.655, 4.036, 7.606], [6.038, 0.501, 6.489], [1.963, 9.455, 10.642], [9.465, 2.635, 5.612], [2.6, 3.692, 10.988], [4.958, 1.707, 6.363], [1.26, 6.576, 5.663], [10.224, 6.617, 6.227], [3.517, 8.935, 10.89], [2.234, 9.485, 14.827], [5.099, 2.365, 10.418], [4.948, 2.343, 16.055], [5.891, 5.716, 7.331], [1.317, 1.88, 8.63], [0.708, 3.971, 7.134], [6.062, 10.269, 9.617], [5.173, 4.818, 11.955], [0.189, 0.71, 8.789], [9.818, 6.382, 7.799], [7.314, 9.336, 10.093], [0.458, 9.828, 7.955], [9.933, 0.17, 5.664], [6.084, 1.106, 10.535], [9.016, 1.282, 6.38], [0.628, 10.173, 12.84], [6.062, 6.858, 6.157], [10.485, 0.645, 10.394], [9.345, 1.273, 8.001], [4.539, 5.926, 8.222], [3.469, 7.486, 10.079], [2.402, 7.455, 7.692], [5.936, 2.08, 20.959], [9.585, 5.311, 5.489], [0.534, 9.877, 11.25], [5.649, 3.278, 11.638], [4.741, 8.423, 7.743], [3.863, 8.976, 12.421], [7.923, 5.7, 11.408], [5.104, 2.772, 8.845], [8.268, 8.841, 11.338], [5.697, 9.625, 5.666], [1.774, 3.389, 8.2], [1.403, 3.695, 12.002], [5.662, 4.224, 6.731], [1.316, 2.269, 14.72], [3.788, 7.325, 8.499], [8.079, 9.739, 12.638], [4.43, 4.493, 24.174], [7.93, 9.745, 24.193], [6.18, 1.828, 23.078], [7.93, 0.713, 22.8], [6.598, 4.458, 20.078], [8.546, 9.983, 19.6], [6.181, 8.451, 24.562], [4.431, 3.24, 22.59], [7.934, 8.494, 22.607], [9.899, 8.758, 10.925], [1.414, 7.613, 13.314], [6.178, 5.64, 24.607], [6.176, 0.394, 24.614], [3.993, 7.746, 18.472], [5.925, 9.568, 20.349], [4.408, 3.76, 20.459], [4.355, 8.086, 20.389], [8.395, 2.87, 16.866], [4.816, 0.374, 17.989], [4.43, 0.712, 22.792], [3.121, 5.93, 17.592], [9.847, 0.764, 18.85], [4.429, 9.747, 24.19], [0.929, 0.714, 22.793], [0.93, 4.494, 24.18], [8.318, 3.503, 20.504], [4.432, 8.492, 22.606], [1.101, 2.725, 16.591], [7.928, 4.492, 24.178], [2.621, 7.182, 21.012], [2.68, 0.397, 24.61], [7.244, 7.439, 14.983], [2.322, 4.574, 20.514], [0.888, 2.224, 18.737], [2.681, 7.083, 23.087], [9.676, 3.201, 24.553], [9.778, 1.923, 20.935], [1.293, 6.483, 18.55], [4.83, 0.647, 20.007], [1.131, 2.98, 20.497], [9.683, 8.453, 24.563], [6.323, 5.8, 18.539], [6.124, 7.124, 20.914], [0.624, 9.783, 18.577], [7.93, 5.968, 22.794], [9.679, 1.831, 23.082], [10.073, 4.526, 20.339], [9.681, 7.084, 23.088], [2.682, 5.641, 24.608], [4.401, 5.375, 19.247], [4.374, 2.647, 18.769], [9.65, 7.24, 20.907], [2.952, 2.056, 20.927], [2.681, 3.201, 24.545], [0.925, 3.241, 22.596], [9.681, 0.396, 24.614], [2.68, 1.83, 23.076], [7.929, 3.241, 22.593], [5.13, 5.876, 16.734], [9.68, 5.641, 24.608], [0.931, 5.966, 22.794], [3.281, 9.848, 20.011], [0.93, 8.491, 22.606], [7.854, 8.36, 20.362], [0.93, 9.748, 24.189], [6.18, 7.083, 23.086], [6.179, 3.199, 24.547], [0.906, 6.231, 20.422], [7.652, 7.271, 18.671], [2.375, 4.199, 17.056], [4.431, 5.966, 22.789], [2.68, 8.453, 24.56], [2.722, 1.339, 16.925], [7.525, 4.725, 17.338], [2.57, 9.546, 17.88], [9.966, 3.961, 16.165], [3.348, 1.169, 13.849], [9.872, 1.404, 16.894], [8.626, 4.904, 12.57], [0.718, 6.245, 11.223], [3.368, 7.65, 14.354], [6.523, 5.415, 15.131], [9.802, 2.748, 13.351], [8.383, 2.468, 18.851], [6.323, 5.611, 11.129], [5.947, 0.49, 14.434], [7.825, 9.427, 14.757], [9.897, 6.62, 16.782], [7.345, 2.864, 14.969], [2.342, 6.998, 16.075]]}, "structure_after_r2SCAN": {"cell_angstrom": [10.5, 10.5, 30.0], "elements": "Si O O O O O Si Si Si O O Si O O O O Si O Si O O Si Si O O O Si O O Si O O Si Si O Si O Si O O Si Si Si O O O O O Si O O O O O O O O O Si O O O Si O Si O Si O O O Si O Hf Hf Hf O O O O O O O O O O O O Hf Hf Hf O O Hf Hf Hf O Hf Hf O Hf Hf O O O O O Hf O O O Hf Hf O Hf O O O Hf O Hf O O O O O O O O Hf O O O O O O Hf Hf Hf O Hf O O O O O O Bi O Ba O O Ba Bi Bi Ba O O O Bi Ba O O", "tags": "111000101110100101011000000101000111100011001001010100101011011010010101222211222112211111121122212121211122111121112212211112222212212122211122111111111111111111", "positions_angstrom": [[4.446, 1.62, 17.202], [8.871, 5.323, 10.034], [4.409, 9.824, 9.837], [1.648, 9.165, 5.764], [3.771, 7.743, 5.386], [7.476, 1.032, 6.026], [0.838, 8.823, 13.991], [8.667, 5.42, 8.44], [6.555, 1.772, 15.246], [10.034, 8.513, 14.84], [3.709, 4.849, 11.417], [5.131, 8.196, 6.173], [5.214, 5.092, 13.558], [7.151, 5.95, 8.32], [3.136, 3.356, 7.329], [8.042, 7.248, 11.647], [9.757, 3.975, 6.417], [7.473, 1.123, 16.389], [4.71, 3.02, 7.301], [3.456, 2.28, 10.797], [2.037, 4.268, 9.521], [0.182, 9.459, 6.38], [2.316, 7.725, 6.082], [6.136, 0.165, 8.049], [9.752, 8.157, 6.042], [8.655, 4.036, 7.606], [6.038, 0.501, 6.489], [1.851, 9.35, 10.565], [9.465, 2.635, 5.612], [2.613, 3.694, 10.995], [4.958, 1.707, 6.363], [1.26, 6.576, 5.663], [10.224, 6.617, 6.227], [3.436, 8.974, 10.817], [2.239, 9.281, 14.728], [5.079, 2.32, 10.409], [5.132, 2.3, 15.879], [5.891, 5.716, 7.331], [1.317, 1.88, 8.63], [0.708, 3.971, 7.134], [5.965, 10.226, 9.593], [5.237, 4.714, 12.009], [0.189, 0.71, 8.789], [9.818, 6.382, 7.799], [7.148, 9.209, 10.057], [0.458, 9.828, 7.955], [9.933, 0.17, 5.664], [6.042, 1.043, 10.526], [9.016, 1.282, 6.38], [0.553, 10.014, 12.8], [6.062, 6.858, 6.157], [10.476, 0.63, 10.39], [9.345, 1.273, 8.001], [4.539, 5.926, 8.222], [3.501, 7.485, 10.078], [2.402, 7.455, 7.692], [6.264, 1.83, 20.738], [9.585, 5.311, 5.489], [0.441, 9.796, 11.211], [5.663, 3.184, 11.643], [4.741, 8.423, 7.743], [3.839, 9.098, 12.324], [7.925, 5.661, 11.406], [5.104, 2.772, 8.845], [8.18, 8.794, 11.275], [5.697, 9.625, 5.666], [1.774, 3.389, 8.2], [1.344, 3.726, 11.911], [5.662, 4.224, 6.731], [1.531, 2.182, 14.509], [3.788, 7.325, 8.499], [8.05, 9.741, 12.536], [4.763, 4.234, 23.96], [8.263, 9.486, 23.978], [6.513, 1.569, 22.863], [8.263, 0.454, 22.585], [6.892, 4.232, 19.972], [8.909, 9.792, 19.41], [6.514, 8.192, 24.347], [4.764, 2.98, 22.375], [8.267, 8.235, 22.392], [9.781, 8.739, 10.774], [1.385, 7.475, 13.185], [6.511, 5.381, 24.392], [6.51, 0.135, 24.399], [4.351, 7.532, 18.27], [6.244, 9.367, 20.132], [4.726, 3.537, 20.289], [4.655, 7.894, 20.186], [8.658, 2.837, 16.715], [5.123, 0.226, 17.732], [4.763, 0.453, 22.578], [3.454, 5.709, 17.46], [10.154, 0.576, 18.574], [4.762, 9.488, 23.974], [1.262, 0.454, 22.578], [1.263, 4.235, 23.965], [8.632, 3.255, 20.299], [4.765, 8.233, 22.391], [1.364, 2.579, 16.398], [8.261, 4.233, 23.963], [2.956, 6.938, 20.803], [3.013, 0.138, 24.396], [6.301, 7.776, 14.543], [2.632, 4.325, 20.322], [1.213, 1.99, 18.516], [3.014, 6.823, 22.872], [10.009, 2.942, 24.338], [10.102, 1.685, 20.708], [1.642, 6.264, 18.39], [5.134, 0.448, 19.772], [1.453, 2.727, 20.294], [10.016, 8.194, 24.348], [6.644, 5.661, 18.508], [6.452, 6.882, 20.627], [0.907, 9.576, 18.18], [8.264, 5.709, 22.58], [10.012, 1.572, 22.867], [10.388, 4.278, 20.121], [10.014, 6.825, 22.873], [3.015, 5.382, 24.393], [4.704, 5.166, 19.108], [4.64, 2.459, 18.586], [9.97, 7.002, 20.679], [3.273, 1.801, 20.718], [3.014, 2.942, 24.33], [1.258, 2.981, 22.381], [10.014, 0.137, 24.399], [3.013, 1.571, 22.861], [8.262, 2.982, 22.378], [5.483, 5.634, 16.643], [10.013, 5.382, 24.393], [1.264, 5.706, 22.579], [3.586, 9.637, 19.772], [1.263, 8.232, 22.391], [8.175, 8.192, 20.164], [1.263, 9.488, 23.974], [6.514, 6.824, 22.871], [6.512, 2.94, 24.332], [1.231, 5.982, 20.256], [7.973, 7.169, 18.445], [2.704, 3.995, 16.867], [4.764, 5.707, 22.574], [3.013, 8.194, 24.345], [2.988, 1.141, 16.684], [7.924, 4.632, 17.367], [2.898, 9.327, 17.625], [10.26, 3.861, 16.018], [3.497, 0.946, 13.777], [10.112, 1.307, 16.655], [8.66, 4.874, 12.546], [0.675, 6.208, 11.173], [3.452, 7.491, 14.127], [6.754, 5.654, 14.977], [9.912, 2.653, 13.305], [8.657, 2.229, 18.644], [6.329, 5.521, 11.125], [6.202, 0.644, 14.142], [7.618, 9.439, 14.633], [10.167, 6.551, 16.817], [7.478, 3.071, 14.854], [2.713, 6.841, 15.958]]}, "run_times": ["melt and quench of 2 cells with the learned potential PET-MAD, 64 runs (162 atoms): 2,281 to 5,493 s each on 4 vCPUs (AMD EPYC, Intel Xeon).", "r²SCAN relaxation, 128 runs (162 atoms): 98 to 1,058 s each on 16 vCPUs (AMD EPYC, Intel Xeon).", "HSE06 single point, 4 runs (162 atoms): 398 to 1,083 s each on 16 vCPUs (AMD EPYC, Intel Xeon)."]}